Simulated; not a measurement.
{"material": "Im-3m Nb(110) on Cmcm YGe₃(010)", "family": "joints between two conductors", "design": {"substrate": "YGe3", "film": "Nb", "fit": 1}, "method": "One abrupt interface between two stoichiometric slabs in vacuum, at 0 K, with the film strained to the substrate. Indices are on the axes of each space group's standard setting. Each crystal was relaxed beforehand in r²SCAN+rVV10 in VASP. The learned potential PET-MAD ranked its faces and endings, and with D3 chose the arrangement, and but for magnetic metals and some other magnets set the film's thinning and inner displacements and each slab's far face, which DFT holds as they are. r²SCAN+rVV10 in our DFT code (PAW, 480 eV, dipole correction) relaxed up to 6 Å on each side of the interface, and the same atoms of each slab alone, for up to three pairs of endings. The values are those of the pair with the highest work of separation less the cost of its two cuts, which is the potential's less what the bare slabs gain in DFT.", "check_against_measurements": {"summary": "The works were compared with published values for 30 pairs. The 6 pairs of solid elements, whose values rest on estimated surface energies, were 0.27 J/m² off (root mean square), but the 24 of a metal on a carbide, nitride or boride, mostly measured as liquid drops and then raised by 28% (the median by which the solid metals' calculated surface energies exceed their liquids' measured surface tensions), were 1.3 J/m² too high on average, and their differences hardly beat predicting none (1.15 against 1.26 J/m²). The work functions of 41 faces, nearly all of elements, were 0.31 eV off, and 0.11 eV too low on average. Works between other compounds, and the distance, are unchecked. About a fifth of the library was added after this comparison: most of its magnets, ordered alloys and semimetals, every crystal of over 24 atoms, and those with Pr, Nd or a noble gas.", "properties": {"work of separation": {"bar": "missed, with an error in a change of 1.18 J/m², against a bar of 0.45 and 1.44 for predicting no change", "least_change_taken_as_resolved": "1.45 J/m²"}, "contact potential": {"bar": "missed, with an error in a change of 0.41 eV, against a bar of 0.30 and 0.82 for predicting no change", "least_change_taken_as_resolved": "0.45 eV"}}}, "warnings": ["Nothing tests how far the two crystals would react in time, or whether this interface could be grown. Other faces, endings or oxygen contents can give very different values."], "substrate": {"formula": "YGe3", "space_group": "Cmcm", "lattice_lengths_A": [3.998, 21.045, 3.886], "face": "(010)", "cells_in_the_ending": 1, "outer_planes_before_relaxing": "Ge₂, Y at 2.3 Å", "on_the_relaxed_bare_face": "each element's outermost atom lies at a depth of 0.0 Å for Ge and 2.1 Å for Y", "bare_work_function_eV": 5.15}, "film": {"formula": "Nb", "space_group": "Im-3m", "lattice_lengths_A": [3.294, 3.294, 3.294], "face": "(110)", "cells_in_the_ending": 1, "outer_planes_before_relaxing": "Nb, Nb at 2.3 Å", "note": "The lattice lengths are the unstrained crystal's, and the bare levels the strained film's.", "bare_work_function_eV": 4.64}, "fit": "6 cells of Nb(110) on 3 of YGe₃(010), with [1-1-1] along [101], in 46.6 Å² and 78 atoms; the film is strained by +4.0% and −2.6% in the plane and −1.0% along its normal", "values": {"work_of_separation_J_per_m2": 4.83, "shortest_distance_across_A": 2.67, "contact_potential_eV": -0.51}, "standard_errors": {}, "definitions": {"work_of_separation_J_per_m2": "The energy to part the interface into two relaxed slabs, with the film still strained.", "shortest_distance_across_A": "The shortest distance between an atom of the substrate and one of the film.", "contact_potential_eV": "The film's work function less the substrate's, on the bare faces that join."}, "search": ["the learned potential PET-MAD, with D3's dispersion, relaxed 30 placings of 3 pairs of endings, and has a work of separation of 4.63 J/m² for this one", "YGe₃ ends, before relaxing and in one cell of its face, in Ge₂, Y at 2.3 Å"], "other_endings": ["in the same DFT with YGe₃ ending in Ge₂, Ge₂ at 2.5 Å, which ranks 0.65 J/m² behind: contact potential −0.05 eV and work of separation 4.13 J/m², with a bare work function of 4.69 eV for YGe₃ and Nb–Ge nearest across (its joined cell's furthest atom, of Ge, moved 0.22 Å)"], "bonding": "shortest distance across 2.67 Å (Nb–Ge, the film's atom first); contacts within 1.17 times their covalent radii and 0.7 Å of both atoms' shortest: Nb–Ge 42.9 per nm² at 2.67–3.10 Å", "structure": {"cell_A": [[3.886, 3.998, 0.0], [-7.772, 3.998, 0.0], [0.0, 0.0, 43.2]], "symbols": "Ge Ge Y Ge Ge Y Ge Ge Ge Ge Y Ge Ge Y Ge Ge Ge Ge Y Ge Ge Y Ge Ge Ge Ge Y Ge Ge Y Ge Ge Ge Ge Y Ge Ge Y Ge Ge Ge Ge Y Ge Ge Y Ge Ge Nb Nb Nb Nb Nb Nb Nb Nb Nb Nb Nb Nb Nb Nb Nb Nb Nb Nb Nb Nb Nb Nb Nb Nb Nb Nb Nb Nb Nb Nb", "substrate_atoms": 48, "positions_from_the_learned_potential_A": [[-2.91, 5.99, 6.6], [-0.94, 4.0, 6.62], [-0.97, 5.99, 9.06], [-2.92, 3.99, 9.94], [-0.97, 4.0, 11.55], [-2.91, 6.0, 12.51], [-2.91, 4.0, 14.75], [-0.97, 6.0, 14.8], [-2.91, 4.0, 17.22], [-0.97, 6.0, 17.27], [-0.97, 4.0, 19.51], [-2.91, 6.0, 20.47], [-0.96, 6.01, 22.06], [-6.8, 4.0, 22.99], [-2.76, 6.14, 25.31], [-0.97, 4.0, 25.3], [0.97, 1.99, 6.6], [-4.83, 4.0, 6.62], [-4.86, 5.99, 9.06], [-6.8, 3.99, 9.94], [-4.86, 4.0, 11.55], [0.97, 2.0, 12.51], [-6.8, 4.0, 14.75], [-4.86, 6.0, 14.8], [-6.8, 4.0, 17.22], [-4.86, 6.0, 17.27], [-4.86, 4.0, 19.51], [0.97, 2.0, 20.47], [-4.86, 6.0, 22.06], [0.95, 3.98, 23.01], [0.81, 1.86, 25.31], [-4.76, 4.1, 25.32], [-2.91, 1.99, 6.6], [2.94, 4.0, 6.62], [-0.97, 2.0, 9.06], [0.97, 3.99, 9.94], [2.91, 4.0, 11.55], [-2.91, 2.0, 12.51], [0.97, 4.0, 14.75], [-0.97, 2.0, 14.8], [0.97, 4.0, 17.22], [-0.97, 2.0, 17.27], [2.91, 4.0, 19.51], [-2.91, 2.0, 20.47], [-0.98, 1.99, 22.06], [-2.9, 4.02, 23.01], [-2.92, 2.0, 25.32], [2.83, 3.88, 25.32], [0.64, 3.67, 36.6], [2.26, 3.33, 34.4], [0.64, 3.66, 32.08], [2.24, 3.37, 29.8], [0.76, 3.75, 27.35], [-1.31, 1.67, 36.6], [0.32, 1.33, 34.4], [-1.3, 1.67, 32.08], [0.31, 1.36, 29.8], [-1.18, 1.75, 27.4], [-3.9, 7.0, 36.6], [-2.27, 6.67, 34.4], [-3.89, 7.0, 32.08], [-2.26, 6.63, 29.81], [-3.89, 6.99, 27.63], [-2.6, 4.33, 36.6], [-0.98, 4.0, 34.4], [-2.6, 4.33, 32.08], [-0.98, 4.0, 29.72], [-2.71, 4.25, 27.35], [-5.84, 5.0, 36.6], [-4.22, 4.67, 34.4], [-5.84, 5.0, 32.08], [-4.2, 4.63, 29.8], [-5.83, 5.01, 27.62], [-0.66, 6.33, 36.6], [-2.92, 2.0, 34.4], [-0.65, 6.33, 32.08], [-2.92, 2.0, 29.73], [-0.77, 6.25, 27.4]], "relaxed_positions_A": [[-2.91, 5.99, 6.6], [-0.94, 4.0, 6.62], [-0.97, 5.99, 9.06], [-2.92, 3.99, 9.94], [-0.97, 4.0, 11.55], [-2.91, 6.0, 12.51], [-2.91, 4.0, 14.75], [-0.97, 6.0, 14.8], [-2.91, 4.0, 17.22], [-0.97, 6.0, 17.27], [-0.97, 4.0, 19.51], [-2.91, 6.0, 20.47], [-0.97, 6.02, 22.05], [-6.8, 4.0, 23.04], [-2.78, 6.07, 25.33], [-0.97, 4.0, 25.34], [0.97, 1.99, 6.6], [-4.83, 4.0, 6.62], [-4.86, 5.99, 9.06], [-6.8, 3.99, 9.94], [-4.86, 4.0, 11.55], [0.97, 2.0, 12.51], [-6.8, 4.0, 14.75], [-4.86, 6.0, 14.8], [-6.8, 4.0, 17.22], [-4.86, 6.0, 17.27], [-4.86, 4.0, 19.51], [0.97, 2.0, 20.47], [-4.86, 6.0, 22.06], [0.95, 3.98, 23.02], [0.83, 1.93, 25.33], [-4.73, 4.08, 25.35], [-2.91, 1.99, 6.6], [2.94, 4.0, 6.62], [-0.97, 2.0, 9.06], [0.97, 3.99, 9.94], [2.91, 4.0, 11.55], [-2.91, 2.0, 12.51], [0.97, 4.0, 14.75], [-0.97, 2.0, 14.8], [0.97, 4.0, 17.22], [-0.97, 2.0, 17.27], [2.91, 4.0, 19.51], [-2.91, 2.0, 20.47], [-0.98, 1.98, 22.05], [-2.89, 4.02, 23.02], [-2.92, 2.0, 25.33], [2.78, 3.91, 25.36], [0.64, 3.67, 36.62], [2.26, 3.33, 34.42], [0.64, 3.66, 32.09], [2.26, 3.36, 29.84], [0.72, 3.74, 27.45], [-1.31, 1.67, 36.62], [0.32, 1.33, 34.42], [-1.3, 1.66, 32.09], [0.32, 1.36, 29.84], [-1.22, 1.75, 27.46], [-3.9, 7.0, 36.62], [-2.28, 6.66, 34.42], [-3.89, 7.0, 32.09], [-2.27, 6.63, 29.84], [-3.88, 6.99, 27.61], [-2.6, 4.33, 36.62], [-0.98, 4.0, 34.42], [-2.6, 4.33, 32.09], [-0.98, 4.0, 29.8], [-2.67, 4.25, 27.45], [-5.84, 5.0, 36.62], [-4.22, 4.67, 34.42], [-5.84, 5.0, 32.09], [-4.21, 4.63, 29.84], [-5.84, 5.0, 27.6], [-0.66, 6.33, 36.62], [-2.92, 2.0, 34.42], [-0.66, 6.33, 32.09], [-2.92, 2.0, 29.81], [-0.73, 6.24, 27.46]], "largest_force_eV_per_A": 0.036}, "run_times": ["structure search with the learned potential PET-MAD and D3 (78 atoms): 112 s on 16 vCPUs (AMD EPYC).", "r²SCAN+rVV10 relaxation of a slab in our DFT code, 3 runs (30 to 78 atoms): 32 to 170 s each on 16 vCPUs (AMD EPYC, Intel Xeon).", "r²SCAN+rVV10 single point of a slab in our DFT code, 3 runs (30 to 78 atoms): 31 to 174 s each on 16 vCPUs (AMD EPYC).", "r²SCAN+rVV10 relaxation of a slab in our DFT code, 2 runs (48 to 78 atoms): 207 to 1,124 s each on 16 vCPUs (AMD EPYC, Intel Xeon).", "r²SCAN+rVV10 single point of a slab in our DFT code, 2 runs (48 to 78 atoms): 164 to 1,248 s each on 16 vCPUs (AMD EPYC, Intel Xeon)."]}